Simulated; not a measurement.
{"series": "Wet etching of Si(OSiH₃)F₂–OSiH₃, with 3 further water molecules", "what_changes": "the etchant", "about": "These values are gathered from the members' own records, and the series may have further members that aren't given here. A pair of members is compared in the methods that have both. The methods disagree on it if two put it in opposite orders, each by more than any stated margin, and it's otherwise too close to tell if one is within that margin. Signs are counted likewise. A percentage is null where the mean size is within the margin. Agreement between methods doesn't show that they're right.", "quantities": [{"quantity": "the free-energy barrier at 25 °C, in kJ/mol, as the largest rise from the separate reactants, their complex or an intermediate", "methods_and_checks": ["Each cluster is a free molecule, whose name gives the bond that breaks after a dash, or as atoms 1 and 2 of its SMILES, and one step's rate isn't a film's etch rate. The functionals' values are def2-TZVPD single points by PySCF 2.15.1, in SMD water unless another continuum is named, on B3LYP-D4's structures, which a learned potential proposed, and with B3LYP-D4's vibrations. Any CCSD(T) is Psi4 1.11's DLPNO, with MP2's correction to the basis limit and ωB97M-V's solvation. The separate reactants are the cluster alone, and the etchant with its waters, each at 1 mol/L but for water, which is pure. Every method's barrier is along the path whose top is the lowest found by ωB97M-V, though it may start from a minimum beside that path, and every method's highest free energy is on that same path, which needn't be the lowest by the other methods. These calculations missed their check against measurements. ωB97M-V's barriers are 13 kJ/mol (17%) off on average for molecules in water, and order 49 of 53 clearly different pairs rightly, but its differences are about as far off as the measured ones are large. Against films' etch rates it's 27 kJ/mol (30%) off for Si, Ge and their compounds, and 44 (54%) too low for metals' oxides. It orders only 24 of 35 clear pairs of films rightly, and wrongly makes nitride faster than silica in dilute HF, and Ge slower than Si in H₂O₂.", {"for": ["OH⁻", "H₃O⁺ (hydrolysis)", "water, helped by HF", "water, helped by F⁻", "water, helped by H₃PO₄", "water, helped by H₂PO₄⁻", "water, helped by H₂SO₄", "water, helped by NH₃", "water, helped by NH₄⁺", "water, helped by ethylenediamine", "OH⁻ with N(CH₃)₄⁺", "water, helped by acetic acid"], "about": "Water's own path also runs in such a bath, so a barrier above water's doesn't mean that this etchant slows the step."}, {"for": ["H₃O⁺ (hydrolysis)"], "about": "H₃O⁺ has to stay beside the bond, and one of its own few waters attacks, so its barrier is probably higher than in a bath. "}, {"for": ["two HF", "HF with H₃O⁺", "F⁻ with NH₄⁺", "HF₂⁻ with NH₄⁺", "HF with HCl", "HF with acetic acid", "HF with H₃PO₄", "H₃PO₄ with H₃O⁺", "H₂SO₄", "water, helped by H₂SO₄", "HCl", "OH⁻ with N(CH₃)₄⁺"], "about": "The etchant's parts start together, and the cost of bringing them together from a dilute bath is left out."}], "members": [{"member": "water", "note": "Associative.", "ωB97M-V": 43.2, "PBE0-D3(BJ)": 48.3, "r²SCAN-D4": 41.7, "CCSD(T)": 56.7, "ωB97M-V in C-PCM": 48.6}, {"member": "OH⁻", "note": "Associative.", "ωB97M-V": 65.6, "PBE0-D3(BJ)": 61.7, "r²SCAN-D4": 56.9, "LC-ωPBE-D3(BJ)": 68.1, "CCSD(T)": 66.8, "ωB97M-V in C-PCM": 63.2}, {"member": "H₃O⁺ (hydrolysis)", "note": "Associative.", "PBE0-D3(BJ)": 80.3, "r²SCAN-D4": 75.4, "LC-ωPBE-D3(BJ)": 81.2, "CCSD(T)": 90.6, "ωB97M-V in C-PCM": 90.2}, {"member": "HF", "note": "Associative.", "ωB97M-V": 42.0, "PBE0-D3(BJ)": 50.4, "r²SCAN-D4": 43.1, "LC-ωPBE-D3(BJ)": 49.0, "CCSD(T)": 53.0, "ωB97M-V in C-PCM": 49.2}, {"member": "F⁻", "note": "Associative.", "ωB97M-V": 56.8, "PBE0-D3(BJ)": 53.1, "r²SCAN-D4": 41.0, "LC-ωPBE-D3(BJ)": 51.9, "CCSD(T)": 74.4, "ωB97M-V in C-PCM": 61.2}, {"member": "HF₂⁻", "note": "Associative.", "ωB97M-V": 32.8, "PBE0-D3(BJ)": 45.9, "r²SCAN-D4": 29.6, "LC-ωPBE-D3(BJ)": 43.6, "CCSD(T)": 50.8, "ωB97M-V in C-PCM": 39.6}, {"member": "two HF", "note": "Associative. Its zero leaves out the coming together of HF and HF from a dilute bath, whose free energy is +4 kJ/mol by ωB97M-V at 1 mol/L, from three waters round each.", "ωB97M-V": 47.7, "PBE0-D3(BJ)": 56.2, "r²SCAN-D4": 48.3, "LC-ωPBE-D3(BJ)": 55.6, "ωB97M-V in C-PCM": 59.0}, {"member": "H₂F₃⁻", "note": "Associative.", "ωB97M-V": 32.3, "PBE0-D3(BJ)": 40.0, "r²SCAN-D4": 25.3, "LC-ωPBE-D3(BJ)": 40.0, "ωB97M-V in C-PCM": 44.0}, {"member": "HF with H₃O⁺", "note": "Associative. Its zero leaves out the coming together of HF and H₃O⁺ from a dilute bath, whose free energy is +21 kJ/mol by ωB97M-V at 1 mol/L, from three waters round each.", "ωB97M-V": 47.5, "PBE0-D3(BJ)": 55.6, "r²SCAN-D4": 50.1, "LC-ωPBE-D3(BJ)": 53.2, "CCSD(T)": 59.3, "ωB97M-V in C-PCM": 70.6}, {"member": "F⁻ with NH₄⁺", "note": "Associative. Its zero leaves out the coming together of F⁻ and NH₄⁺ from a dilute bath, whose free energy is −6 kJ/mol by ωB97M-V at 1 mol/L, from three waters round each.", "ωB97M-V": 54.8, "PBE0-D3(BJ)": 58.3, "r²SCAN-D4": 39.1, "LC-ωPBE-D3(BJ)": 56.0, "ωB97M-V in C-PCM": 59.1}, {"member": "HF₂⁻ with NH₄⁺", "note": "Associative. Its zero leaves out the coming together of HF₂⁻ and NH₄⁺ from a dilute bath, whose free energy is +11 kJ/mol by ωB97M-V at 1 mol/L, from three waters round each.", "ωB97M-V": 27.8, "PBE0-D3(BJ)": 41.8, "r²SCAN-D4": 20.7, "LC-ωPBE-D3(BJ)": 36.9, "ωB97M-V in C-PCM": 41.4}, {"member": "HF with HCl", "note": "Associative. Its zero leaves out the coming together of Cl⁻, H₃O⁺ and HF from a dilute bath, whose free energy is +45 kJ/mol by ωB97M-V at 1 mol/L, from three waters round each.", "ωB97M-V": 47.4, "PBE0-D3(BJ)": 54.7, "r²SCAN-D4": 47.9, "LC-ωPBE-D3(BJ)": 53.0, "ωB97M-V in C-PCM": 61.0}, {"member": "HF with acetic acid", "note": "Associative. Its zero leaves out the coming together of C₂H₄O₂ and HF from a dilute bath, whose free energy is +5 kJ/mol by ωB97M-V at 1 mol/L, from three waters round each.", "ωB97M-V": 36.1, "PBE0-D3(BJ)": 45.0, "r²SCAN-D4": 36.3, "LC-ωPBE-D3(BJ)": 41.3, "ωB97M-V in C-PCM": 56.1}, {"member": "HF with H₃PO₄", "note": "Associative. Its zero leaves out the coming together of HF and H₃PO₄ from a dilute bath, whose free energy is +3 kJ/mol by ωB97M-V at 1 mol/L, from three waters round each.", "ωB97M-V": 53.3, "PBE0-D3(BJ)": 57.3, "r²SCAN-D4": 47.2, "LC-ωPBE-D3(BJ)": 57.3, "ωB97M-V in C-PCM": 67.4}, {"member": "water, helped by HF", "note": "Associative.", "ωB97M-V": 58.4, "PBE0-D3(BJ)": 63.5, "r²SCAN-D4": 53.0, "LC-ωPBE-D3(BJ)": 61.4, "ωB97M-V in C-PCM": 76.3}, {"member": "water, helped by F⁻", "note": "Associative.", "ωB97M-V": 58.8, "PBE0-D3(BJ)": 64.2, "r²SCAN-D4": 54.3, "LC-ωPBE-D3(BJ)": 66.4, "ωB97M-V in C-PCM": 54.1}, {"member": "H₃PO₄", "note": "Associative.", "ωB97M-V": 59.7, "PBE0-D3(BJ)": 60.1, "r²SCAN-D4": 54.8, "LC-ωPBE-D3(BJ)": 61.6, "CCSD(T)": 71.8, "ωB97M-V in C-PCM": 61.4}, {"member": "H₂PO₄⁻", "note": "Associative.", "ωB97M-V": 38.4, "PBE0-D3(BJ)": 46.5, "r²SCAN-D4": 38.8, "LC-ωPBE-D3(BJ)": 39.0, "ωB97M-V in C-PCM": 41.6}, {"member": "H₃PO₄ with H₃O⁺", "note": "Associative. Its zero leaves out the coming together of H₃PO₄ and H₃O⁺ from a dilute bath, whose free energy is +10 kJ/mol by ωB97M-V at 1 mol/L, from three waters round each.", "ωB97M-V": 75.6, "PBE0-D3(BJ)": 75.6, "r²SCAN-D4": 74.2, "LC-ωPBE-D3(BJ)": 79.1, "ωB97M-V in C-PCM": 103.5}, {"member": "water, helped by H₃PO₄", "note": "Associative.", "PBE0-D3(BJ)": 55.8, "r²SCAN-D4": 50.3, "LC-ωPBE-D3(BJ)": 56.4, "ωB97M-V in C-PCM": 59.0}, {"member": "water, helped by H₂PO₄⁻", "note": "Associative.", "ωB97M-V": 40.9, "PBE0-D3(BJ)": 44.8, "r²SCAN-D4": 41.6, "LC-ωPBE-D3(BJ)": 42.5, "ωB97M-V in C-PCM": 38.0}, {"member": "H₂SO₄", "note": "Associative. Its zero leaves out the coming together of HSO₄⁻ and H₃O⁺ from a dilute bath, whose free energy is +21 kJ/mol by ωB97M-V at 1 mol/L, from three waters round each.", "ωB97M-V": 70.5, "PBE0-D3(BJ)": 73.5, "r²SCAN-D4": 69.0, "LC-ωPBE-D3(BJ)": 70.7, "ωB97M-V in C-PCM": 72.9}, {"member": "water, helped by H₂SO₄", "note": "Associative. Its zero leaves out the coming together of HSO₄⁻ and H₃O⁺ from a dilute bath, whose free energy is +13 kJ/mol by ωB97M-V at 1 mol/L, from three waters round each.", "ωB97M-V": 58.9, "PBE0-D3(BJ)": 64.4, "r²SCAN-D4": 58.6, "LC-ωPBE-D3(BJ)": 63.0, "ωB97M-V in C-PCM": 60.8}, {"member": "HCl", "note": "Associative. Its zero leaves out the coming together of Cl⁻ and H₃O⁺ from a dilute bath, whose free energy is +22 kJ/mol by ωB97M-V at 1 mol/L, from three waters round each.", "ωB97M-V": 89.6, "PBE0-D3(BJ)": 104.0, "r²SCAN-D4": 99.6, "LC-ωPBE-D3(BJ)": 93.5, "CCSD(T)": 102.5, "ωB97M-V in C-PCM": 97.2}, {"member": "NH₃", "note": "Associative.", "ωB97M-V": 65.1, "PBE0-D3(BJ)": 63.7, "r²SCAN-D4": 68.9, "LC-ωPBE-D3(BJ)": 64.8, "ωB97M-V in C-PCM": 71.6}, {"member": "water, helped by NH₃", "note": "Associative.", "ωB97M-V": 58.9, "PBE0-D3(BJ)": 54.5, "r²SCAN-D4": 51.9, "LC-ωPBE-D3(BJ)": 58.4, "ωB97M-V in C-PCM": 58.6}, {"member": "water, helped by NH₄⁺", "note": "Associative.", "ωB97M-V": 63.5, "PBE0-D3(BJ)": 63.4, "r²SCAN-D4": 54.4, "LC-ωPBE-D3(BJ)": 68.2, "ωB97M-V in C-PCM": 67.7}, {"member": "water, helped by ethylenediamine", "note": "Associative.", "ωB97M-V": 51.3, "PBE0-D3(BJ)": 42.5, "r²SCAN-D4": 43.0, "LC-ωPBE-D3(BJ)": 47.7, "ωB97M-V in C-PCM": 52.6}, {"member": "OH⁻ with N(CH₃)₄⁺", "note": "Associative. Its zero leaves out the coming together of C₄H₁₂N⁺ and OH⁻ from a dilute bath, whose free energy is +6 kJ/mol by ωB97M-V at 1 mol/L, from three waters round each.", "ωB97M-V": 65.6, "PBE0-D3(BJ)": 58.1, "r²SCAN-D4": 56.1, "LC-ωPBE-D3(BJ)": 67.4, "ωB97M-V in C-PCM": 62.2}, {"member": "NH₂O⁻", "note": "Associative.", "ωB97M-V": 70.0, "PBE0-D3(BJ)": 66.3, "r²SCAN-D4": 61.7, "LC-ωPBE-D3(BJ)": 67.3, "ωB97M-V in C-PCM": 75.9}, {"member": "NH₂OH, by its O", "note": "Associative.", "ωB97M-V": 49.5, "PBE0-D3(BJ)": 51.9, "r²SCAN-D4": 42.1, "LC-ωPBE-D3(BJ)": 45.1, "ωB97M-V in C-PCM": 63.0}, {"member": "H₂O₂, keeping its O–O bond", "note": "Associative.", "ωB97M-V": 72.7, "PBE0-D3(BJ)": 77.8, "r²SCAN-D4": 69.0, "LC-ωPBE-D3(BJ)": 79.3, "ωB97M-V in C-PCM": 75.5}, {"member": "acetic acid", "note": "Associative.", "ωB97M-V": 77.1, "PBE0-D3(BJ)": 84.3, "r²SCAN-D4": 77.9, "LC-ωPBE-D3(BJ)": 82.4, "ωB97M-V in C-PCM": 80.3}, {"member": "water, helped by acetic acid", "note": "Associative.", "ωB97M-V": 52.8, "PBE0-D3(BJ)": 55.2, "r²SCAN-D4": 47.6, "LC-ωPBE-D3(BJ)": 53.6, "ωB97M-V in C-PCM": 59.2}]}, {"quantity": "the path's highest free energy above the separate reactants at 25 °C, in kJ/mol", "methods_and_checks": ["Each cluster is a free molecule, whose name gives the bond that breaks after a dash, or as atoms 1 and 2 of its SMILES, and one step's rate isn't a film's etch rate. The functionals' values are def2-TZVPD single points by PySCF 2.15.1, in SMD water unless another continuum is named, on B3LYP-D4's structures, which a learned potential proposed, and with B3LYP-D4's vibrations. Any CCSD(T) is Psi4 1.11's DLPNO, with MP2's correction to the basis limit and ωB97M-V's solvation. The separate reactants are the cluster alone, and the etchant with its waters, each at 1 mol/L but for water, which is pure. Every method's barrier is along the path whose top is the lowest found by ωB97M-V, though it may start from a minimum beside that path, and every method's highest free energy is on that same path, which needn't be the lowest by the other methods. These calculations missed their check against measurements. ωB97M-V's barriers are 13 kJ/mol (17%) off on average for molecules in water, and order 49 of 53 clearly different pairs rightly, but its differences are about as far off as the measured ones are large. Against films' etch rates it's 27 kJ/mol (30%) off for Si, Ge and their compounds, and 44 (54%) too low for metals' oxides. It orders only 24 of 35 clear pairs of films rightly, and wrongly makes nitride faster than silica in dilute HF, and Ge slower than Si in H₂O₂.", {"for": ["OH⁻", "H₃O⁺ (hydrolysis)", "water, helped by HF", "water, helped by F⁻", "water, helped by H₃PO₄", "water, helped by H₂PO₄⁻", "water, helped by H₂SO₄", "water, helped by NH₃", "water, helped by NH₄⁺", "water, helped by ethylenediamine", "OH⁻ with N(CH₃)₄⁺", "water, helped by acetic acid"], "about": "Water's own path also runs in such a bath, so a barrier above water's doesn't mean that this etchant slows the step."}, {"for": ["H₃O⁺ (hydrolysis)"], "about": "H₃O⁺ has to stay beside the bond, and one of its own few waters attacks, so its barrier is probably higher than in a bath. "}, {"for": ["two HF", "HF with H₃O⁺", "F⁻ with NH₄⁺", "HF₂⁻ with NH₄⁺", "HF with HCl", "HF with acetic acid", "HF with H₃PO₄", "H₃PO₄ with H₃O⁺", "H₂SO₄", "water, helped by H₂SO₄", "HCl", "OH⁻ with N(CH₃)₄⁺"], "about": "The etchant's parts start together, and the cost of bringing them together from a dilute bath is left out."}], "members": [{"member": "water", "ωB97M-V": 43.2, "PBE0-D3(BJ)": 48.3, "r²SCAN-D4": 41.7, "CCSD(T)": 56.7, "ωB97M-V in C-PCM": 48.6}, {"member": "OH⁻", "ωB97M-V": 35.4, "PBE0-D3(BJ)": 41.4, "r²SCAN-D4": 30.0, "LC-ωPBE-D3(BJ)": 43.3, "CCSD(T)": 44.2, "ωB97M-V in C-PCM": 35.4}, {"member": "H₃O⁺ (hydrolysis)", "PBE0-D3(BJ)": 80.3, "r²SCAN-D4": 75.4, "LC-ωPBE-D3(BJ)": 81.2, "CCSD(T)": 90.6, "ωB97M-V in C-PCM": 90.2}, {"member": "HF", "ωB97M-V": 42.0, "PBE0-D3(BJ)": 50.4, "r²SCAN-D4": 43.1, "LC-ωPBE-D3(BJ)": 49.0, "CCSD(T)": 53.0, "ωB97M-V in C-PCM": 49.2}, {"member": "F⁻", "ωB97M-V": 47.7, "PBE0-D3(BJ)": 52.9, "r²SCAN-D4": 31.0, "LC-ωPBE-D3(BJ)": 51.9, "CCSD(T)": 70.3, "ωB97M-V in C-PCM": 49.1}, {"member": "HF₂⁻", "ωB97M-V": 32.8, "PBE0-D3(BJ)": 45.9, "r²SCAN-D4": 29.6, "LC-ωPBE-D3(BJ)": 43.6, "CCSD(T)": 50.8, "ωB97M-V in C-PCM": 39.6}, {"member": "two HF", "ωB97M-V": 47.7, "PBE0-D3(BJ)": 56.2, "r²SCAN-D4": 48.3, "LC-ωPBE-D3(BJ)": 55.6, "ωB97M-V in C-PCM": 59.0}, {"member": "H₂F₃⁻", "ωB97M-V": 32.3, "PBE0-D3(BJ)": 40.0, "r²SCAN-D4": 25.3, "LC-ωPBE-D3(BJ)": 40.0, "ωB97M-V in C-PCM": 44.0}, {"member": "HF with H₃O⁺", "ωB97M-V": 47.5, "PBE0-D3(BJ)": 55.6, "r²SCAN-D4": 50.1, "LC-ωPBE-D3(BJ)": 53.2, "CCSD(T)": 59.3, "ωB97M-V in C-PCM": 70.6}, {"member": "F⁻ with NH₄⁺", "ωB97M-V": 54.8, "PBE0-D3(BJ)": 58.3, "r²SCAN-D4": 39.1, "LC-ωPBE-D3(BJ)": 56.0, "ωB97M-V in C-PCM": 57.5}, {"member": "HF₂⁻ with NH₄⁺", "ωB97M-V": 27.8, "PBE0-D3(BJ)": 41.8, "r²SCAN-D4": 20.7, "LC-ωPBE-D3(BJ)": 36.9, "ωB97M-V in C-PCM": 41.4}, {"member": "HF with HCl", "ωB97M-V": 47.4, "PBE0-D3(BJ)": 54.7, "r²SCAN-D4": 47.9, "LC-ωPBE-D3(BJ)": 53.0, "ωB97M-V in C-PCM": 61.0}, {"member": "HF with acetic acid", "ωB97M-V": 36.1, "PBE0-D3(BJ)": 45.0, "r²SCAN-D4": 36.3, "LC-ωPBE-D3(BJ)": 41.3, "ωB97M-V in C-PCM": 56.1}, {"member": "HF with H₃PO₄", "ωB97M-V": 53.3, "PBE0-D3(BJ)": 57.3, "r²SCAN-D4": 47.2, "LC-ωPBE-D3(BJ)": 57.3, "ωB97M-V in C-PCM": 67.4}, {"member": "water, helped by HF", "ωB97M-V": 58.4, "PBE0-D3(BJ)": 63.5, "r²SCAN-D4": 53.0, "LC-ωPBE-D3(BJ)": 61.4, "ωB97M-V in C-PCM": 76.3}, {"member": "water, helped by F⁻", "ωB97M-V": 58.8, "PBE0-D3(BJ)": 64.2, "r²SCAN-D4": 54.3, "LC-ωPBE-D3(BJ)": 66.4, "ωB97M-V in C-PCM": 54.1}, {"member": "H₃PO₄", "ωB97M-V": 59.7, "PBE0-D3(BJ)": 60.1, "r²SCAN-D4": 54.8, "LC-ωPBE-D3(BJ)": 61.6, "CCSD(T)": 71.8, "ωB97M-V in C-PCM": 61.4}, {"member": "H₂PO₄⁻", "ωB97M-V": 38.4, "PBE0-D3(BJ)": 46.5, "r²SCAN-D4": 38.0, "LC-ωPBE-D3(BJ)": 39.0, "ωB97M-V in C-PCM": 38.6}, {"member": "H₃PO₄ with H₃O⁺", "ωB97M-V": 75.6, "PBE0-D3(BJ)": 75.6, "r²SCAN-D4": 74.2, "LC-ωPBE-D3(BJ)": 79.1, "ωB97M-V in C-PCM": 103.5}, {"member": "water, helped by H₃PO₄", "PBE0-D3(BJ)": 55.8, "r²SCAN-D4": 50.3, "LC-ωPBE-D3(BJ)": 56.4, "ωB97M-V in C-PCM": 59.0}, {"member": "water, helped by H₂PO₄⁻", "ωB97M-V": 40.9, "PBE0-D3(BJ)": 44.8, "r²SCAN-D4": 41.6, "LC-ωPBE-D3(BJ)": 42.5, "ωB97M-V in C-PCM": 38.0}, {"member": "H₂SO₄", "ωB97M-V": 70.5, "PBE0-D3(BJ)": 73.5, "r²SCAN-D4": 69.0, "LC-ωPBE-D3(BJ)": 70.7, "ωB97M-V in C-PCM": 72.9}, {"member": "water, helped by H₂SO₄", "ωB97M-V": 58.9, "PBE0-D3(BJ)": 64.4, "r²SCAN-D4": 58.6, "LC-ωPBE-D3(BJ)": 63.0, "ωB97M-V in C-PCM": 60.8}, {"member": "HCl", "ωB97M-V": 89.6, "PBE0-D3(BJ)": 104.0, "r²SCAN-D4": 99.6, "LC-ωPBE-D3(BJ)": 93.5, "CCSD(T)": 102.5, "ωB97M-V in C-PCM": 97.2}, {"member": "NH₃", "ωB97M-V": 49.2, "PBE0-D3(BJ)": 52.1, "r²SCAN-D4": 48.8, "LC-ωPBE-D3(BJ)": 49.4, "ωB97M-V in C-PCM": 57.7}, {"member": "water, helped by NH₃", "ωB97M-V": 42.9, "PBE0-D3(BJ)": 42.7, "r²SCAN-D4": 35.9, "LC-ωPBE-D3(BJ)": 43.2, "ωB97M-V in C-PCM": 50.1}, {"member": "water, helped by NH₄⁺", "ωB97M-V": 63.5, "PBE0-D3(BJ)": 63.4, "r²SCAN-D4": 54.4, "LC-ωPBE-D3(BJ)": 68.2, "ωB97M-V in C-PCM": 67.7}, {"member": "water, helped by ethylenediamine", "ωB97M-V": 34.8, "PBE0-D3(BJ)": 39.9, "r²SCAN-D4": 35.6, "LC-ωPBE-D3(BJ)": 38.8, "ωB97M-V in C-PCM": 32.0}, {"member": "OH⁻ with N(CH₃)₄⁺", "ωB97M-V": 34.9, "PBE0-D3(BJ)": 38.6, "r²SCAN-D4": 34.1, "LC-ωPBE-D3(BJ)": 36.7, "ωB97M-V in C-PCM": 31.5}, {"member": "NH₂O⁻", "ωB97M-V": 34.6, "PBE0-D3(BJ)": 39.8, "r²SCAN-D4": 33.2, "LC-ωPBE-D3(BJ)": 40.0, "ωB97M-V in C-PCM": 34.5}, {"member": "NH₂OH, by its O", "ωB97M-V": 49.5, "PBE0-D3(BJ)": 51.9, "r²SCAN-D4": 39.8, "LC-ωPBE-D3(BJ)": 45.1, "ωB97M-V in C-PCM": 63.0}, {"member": "H₂O₂, keeping its O–O bond", "ωB97M-V": 72.7, "PBE0-D3(BJ)": 77.8, "r²SCAN-D4": 69.0, "LC-ωPBE-D3(BJ)": 79.3, "ωB97M-V in C-PCM": 75.5}, {"member": "acetic acid", "ωB97M-V": 77.1, "PBE0-D3(BJ)": 84.3, "r²SCAN-D4": 77.9, "LC-ωPBE-D3(BJ)": 82.4, "ωB97M-V in C-PCM": 80.3}, {"member": "water, helped by acetic acid", "ωB97M-V": 52.8, "PBE0-D3(BJ)": 55.2, "r²SCAN-D4": 47.6, "LC-ωPBE-D3(BJ)": 53.6, "ωB97M-V in C-PCM": 59.2}]}, {"quantity": "the free energy of the whole reaction with the neutral reagent, between separate molecules with no explicit water at 25 °C, in kJ/mol", "methods_and_checks": ["Each cluster is a free molecule, whose name gives the bond that breaks after a dash, or as atoms 1 and 2 of its SMILES, and one step's rate isn't a film's etch rate. The functionals' values are def2-TZVPD single points by PySCF 2.15.1, in SMD water unless another continuum is named, on B3LYP-D4's structures, which a learned potential proposed, and with B3LYP-D4's vibrations. Any CCSD(T) is Psi4 1.11's DLPNO, with MP2's correction to the basis limit and ωB97M-V's solvation. The separate reactants are the cluster alone, and the etchant with its waters, each at 1 mol/L but for water, which is pure.", "Against eight measured equilibria, ωB97M-V's net reactions are 28 kJ/mol (109%) too favourable for the four in which HF replaces a borate's OH, and 6 (47%) off on average for the rest.", {"for": ["HF"], "about": "Against the NBS tables (Wagman et al., J. Phys. Chem. Ref. Data 11, Suppl. 2, 1982), ωB97M-V in SMD hydrates a lone HF 14 kJ/mol (43%) too weakly, and a water 4 kJ/mol (16%) too strongly, which by itself makes the side with HF too high."}], "members": [{"member": "water", "ωB97M-V": 6.5, "PBE0-D3(BJ)": 7.6, "r²SCAN-D4": 5.5, "LC-ωPBE-D3(BJ)": 9.4, "CCSD(T)": 9.1, "ωB97M-V in C-PCM": 7.0}, {"member": "HF", "ωB97M-V": -13.7, "PBE0-D3(BJ)": -11.6, "r²SCAN-D4": -17.3, "LC-ωPBE-D3(BJ)": -9.1, "CCSD(T)": -13.4, "ωB97M-V in C-PCM": -10.6}, {"member": "H₃PO₄", "ωB97M-V": 22.4, "PBE0-D3(BJ)": 22.9, "r²SCAN-D4": 22.5, "LC-ωPBE-D3(BJ)": 22.6, "CCSD(T)": 23.3, "ωB97M-V in C-PCM": 24.5}, {"member": "H₂SO₄", "ωB97M-V": 41.7, "PBE0-D3(BJ)": 42.8, "r²SCAN-D4": 41.6, "LC-ωPBE-D3(BJ)": 42.6, "CCSD(T)": 42.8, "ωB97M-V in C-PCM": 41.4}, {"member": "HCl", "ωB97M-V": 29.8, "PBE0-D3(BJ)": 26.6, "r²SCAN-D4": 28.9, "LC-ωPBE-D3(BJ)": 30.9, "CCSD(T)": 32.6, "ωB97M-V in C-PCM": 36.3}, {"member": "NH₃", "ωB97M-V": 40.4, "PBE0-D3(BJ)": 39.3, "r²SCAN-D4": 42.3, "LC-ωPBE-D3(BJ)": 39.4, "CCSD(T)": 44.4, "ωB97M-V in C-PCM": 47.1}, {"member": "NH₂OH, by its O", "ωB97M-V": 22.0, "PBE0-D3(BJ)": 25.0, "r²SCAN-D4": 20.4, "LC-ωPBE-D3(BJ)": 27.2, "CCSD(T)": 23.5, "ωB97M-V in C-PCM": 25.2}, {"member": "H₂O₂, keeping its O–O bond", "ωB97M-V": 41.7, "PBE0-D3(BJ)": 44.4, "r²SCAN-D4": 38.9, "LC-ωPBE-D3(BJ)": 47.5, "CCSD(T)": 42.9, "ωB97M-V in C-PCM": 41.8}, {"member": "acetic acid", "ωB97M-V": 39.8, "PBE0-D3(BJ)": 42.8, "r²SCAN-D4": 39.7, "LC-ωPBE-D3(BJ)": 44.2, "CCSD(T)": 40.7, "ωB97M-V in C-PCM": 40.5}], "agreement": {"margin": 4.0, "all methods": {"on_each_member's_sign": {"agree": 9, "disagree": 0}, "on_each_pair's_order": {"agree": 27, "disagree": 2, "too_close_to_tell": 7}}, "PBE0-D3(BJ) against ωB97M-V": {"on_each_member's_sign": {"agree": 9, "disagree": 0}, "on_each_pair's_order": {"agree": 27, "disagree": 0, "too_close_to_tell": 9}, "mean_difference": 1.02, "mean_absolute_difference_as_percent_of_the_mean_size": 6.9, "mean_absolute_difference_in_changes_between_members_as_percent_of_their_mean_size": 11.1}, "r²SCAN-D4 against ωB97M-V": {"on_each_member's_sign": {"agree": 9, "disagree": 0}, "on_each_pair's_order": {"agree": 29, "disagree": 0, "too_close_to_tell": 7}, "mean_difference": -0.9, "mean_absolute_difference_as_percent_of_the_mean_size": 4.7, "mean_absolute_difference_in_changes_between_members_as_percent_of_their_mean_size": 9.1}, "LC-ωPBE-D3(BJ) against ωB97M-V": {"on_each_member's_sign": {"agree": 9, "disagree": 0}, "on_each_pair's_order": {"agree": 28, "disagree": 0, "too_close_to_tell": 8}, "mean_difference": 2.68, "mean_absolute_difference_as_percent_of_the_mean_size": 10.1, "mean_absolute_difference_in_changes_between_members_as_percent_of_their_mean_size": 13.9}, "CCSD(T) against ωB97M-V": {"on_each_member's_sign": {"agree": 9, "disagree": 0}, "on_each_pair's_order": {"agree": 29, "disagree": 0, "too_close_to_tell": 7}, "mean_difference": 1.7, "mean_absolute_difference_as_percent_of_the_mean_size": 5.9, "mean_absolute_difference_in_changes_between_members_as_percent_of_their_mean_size": 6.4}, "ωB97M-V in C-PCM against ωB97M-V": {"on_each_member's_sign": {"agree": 9, "disagree": 0}, "on_each_pair's_order": {"agree": 29, "disagree": 0, "too_close_to_tell": 7}, "mean_difference": 2.51, "mean_absolute_difference_as_percent_of_the_mean_size": 9.0, "mean_absolute_difference_in_changes_between_members_as_percent_of_their_mean_size": 14.4}}}]}